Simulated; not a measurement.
{"formula": "Fe3Sb2O4Br4", "space_group": "Cmce", "property": "band gap", "method": {"name": "HSE06, without phonons or spin–orbit coupling, but for the values that name the coupling", "program": "dft", "known_error": "In our tests on 44 magnetic insulators of 3d metals, HSE06 missed the measured gap, mostly an edge of absorption, by 0.7 eV on average, and was usually too wide."}, "notes": ["Those differ slightly, which adds to the error of any difference between the runs, and can by itself fail a check.", "HSE06's band edges were sought on its k-mesh, at points where the ground state's bands lie at or near their edges, and where its own levels pointed to a narrower gap. So a place that symmetry doesn't fix is usually taken from those bands, and is only rough.", "Excitations within a partly filled d shell can absorb light far below this gap.", "That is with the moments along c, and is only an estimate, since a magnet's band edges may be other states in the two methods.", "Coordinates of k are in the reciprocal axes of the conventional cell.", "The remaining notes are on the crystal's structure and ground state.", "r²SCAN+U+rVV10 can choose the wrong magnetic order, or give one to a crystal that really has none."], "values": {"band_gap_eV": 2.77, "gap_type": "indirect, but nearly direct", "valence_top_at": "zone-boundary point k = (0.5, 0.5, 0.5)", "conduction_bottom_at": "near k = (0.51, 0.04, 0)", "least_direct_gap_eV": 2.79, "least_direct_gap_at": "near k = (0.53, 0.1, 0)", "band_gap_with_spin_orbit_eV": 2.75, "sizes_of_the_largest_moments_within_atomic_spheres_μB": {"Fe": 3.31}}, "structure": {"cell": {"a": 6.302, "b": 12.322, "c": 14.526}, "sites": [["Fe", "4a", 0, 0, 0], ["Fe", "8e", 0.25, 0.012, 0.25], ["Sb", "8f", 0, 0.1144, 0.4458], ["O", "8d", 0.3052, 0, 0], ["O", "8f", 0, 0.0417, 0.3262], ["Br", "8f", 0, 0.1255, 0.8395], ["Br", "8f", 0, 0.1669, 0.122]], "relaxed_in": "r²SCAN+U+rVV10 (U = 2.5 eV on Fe)", "starting_structure": "a measured one from the Crystallography Open Database"}, "ground_state": {"method": "r²SCAN+U+rVV10", "program": "dft", "energy_above_hull_meV_per_atom": 0, "band_gap_eV": 2.34, "band_gap_with_spin_orbit_eV": 2.32, "magnetic_order": "antiferromagnetic"}, "notes_on_the_results": {"notes": ["The gap with spin–orbit coupling is HSE06's, less the 0.02 eV that the coupling takes from the gap in r²SCAN+U+rVV10 on this structure."]}, "run_times": {"this_property": ["HSE06 single point with band energies (26 atoms, 24 k-points, bands at 5 k-points, spin-polarised): 2.9 min on 32 vCPUs (AMD EPYC).", "PBEsol+U single point, 2 runs (26 atoms, 9 k-points, spin-polarised): 27 to 36 s each on 4 vCPUs (AMD EPYC).", "PBEsol+U search for the lowest filling of the orbitals (26 atoms, 9 k-points, spin-polarised, light settings): 1.7 min on 4 vCPUs (AMD EPYC).", "HSE06 single point with band energies (26 atoms, 24 k-points, bands at 5 k-points, spin-polarised): 12 min on 32 vCPUs (AMD EPYC).", "Together these used 7.9 vCPU-hours."]}}